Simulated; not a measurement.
{"formula": "NbSn", "space_group": "Cmcm", "property": "relaxed structure and formation energy", "method": {"name": "r²SCAN", "program": "dft", "known_error": "On alloys and other crystals with few anions or none in our tests, it missed measured formation enthalpies by 0.05 eV per atom and volumes by 1.5% on average. Its competing phases and elements may have used any of our builds. Put on one zero, their energies agreed within 0.13 meV per atom in nine of ten, but about one magnetic run in fifty ended in another state."}, "notes": ["The values with spin–orbit coupling rest on a further run, with no atom moved. All the others leave it out.", "The hull is built from a list of measured and predicted phases of these elements, in the same method. Most of those were relaxed by a learned potential and then loosely by DFT, which in a few left the potential's cell as it was.", "In our tests the cohesive energies of 22 transition metals missed by 0.4 eV per atom on average, and a compound carries its elements' errors in proportion.", "The states at the Fermi level are averaged over about 0.1 eV.", "A label such as Nb1 counts that element's sites, in the structure's order.", "The formation energy is relative to bcc Nb and grey Sn.", "r²SCAN puts grey tin, the reference for Sn, about 0.1 eV per atom too far below white tin, the metal (against the real difference in Mehl et al., arXiv:2010.07168). So a metal's formation energy can be about 0.1 eV too high for each Sn atom, as our fit to measured intermetallics also finds, with a wide scatter. That changes its energy above the hull only where elemental Sn is a competing phase."], "structure": {"cell": {"a": 3.635, "b": 10.208, "c": 13.321}, "sites": [["Nb", "4c", 0, 0.0847, 0.25], ["Nb", "8f", 0, 0.4356, 0.1167], ["Sn", "4c", 0, 0.8001, 0.25], ["Sn", "8f", 0, 0.1447, 0.0437]], "relaxed_in": "r²SCAN", "before_relaxation": {"source": "a calculated one from the Alexandria database", "space_group": "Cmcm", "cell": {"a": 3.623, "b": 10.28, "c": 13.429}, "sites": [["Nb", "4c", 0, 0.081, 0.25], ["Nb", "8f", 0, 0.4344, 0.1168], ["Sn", "4c", 0, 0.7972, 0.25], ["Sn", "8f", 0, 0.1446, 0.0447]]}}, "values": {"formation_energy_eV_per_atom": -0.098, "energy_above_hull_meV_per_atom": 70, "cohesive_energy_eV_per_atom": 4.94, "band_gap_eV": 0.0, "states_at_fermi_level_per_eV_per_atom": 0.47, "unenhanced_sommerfeld_coefficient_mJ_per_K2_per_mol_of_atoms": 1.12, "density_g_per_cm3": 8.53, "volume_Å3_per_atom": 20.59, "magnetic_order": "none", "formation_energy_with_spin_orbit_eV_per_atom": -0.1, "band_gap_with_spin_orbit_eV": 0.0, "states_at_fermi_level_with_spin_orbit_per_eV_per_atom": 0.47, "dimensions_of_bonding": 3, "is_polar": false, "nearest_neighbours_Å": {"Nb–Sn": 2.82}, "neighbours": {"Nb1": "5 Sn (2 at 2.82, 2 at 2.85 and 1 at 2.91 Å) and 4 Nb at 2.96 Å", "Nb2": "7 Sn at 2.89 to 3.12 Å and 6 Nb (2 at 2.96 and 4 at 3.38 to 3.63 Å)", "Sn1": "7 Nb (2 at 2.85, 4 at 2.89 and 1 at 2.91 Å)", "Sn2": "6 Nb at 2.82 to 3.12 Å and 3 Sn (2 at 3.05 and 1 at 3.18 Å)"}, "lowest_mixture_of_other_formulas": [{"formula": "Nb6Sn5", "space_group": "Immm", "share_of_atoms": 0.786, "formation_energy_eV_per_atom": -0.183, "structure_is_from": "the Materials Project"}, {"formula": "NbSn2", "space_group": "Fddd", "share_of_atoms": 0.214, "formation_energy_eV_per_atom": -0.114, "structure_is_from": "the Materials Project"}], "energy_above_that_mixture_meV_per_atom": 70}, "notes_on_the_results": {"notes": ["DFT reaches this structure both by itself and after a learned potential has taken the relaxation's first steps. No distortion of lower symmetry was looked for, except any that an order of spins or orbitals brings, so the crystal may be unstable against one.", "Another structure of this formula, one from Alexandria in space group P2_13, lies 13 meV per atom below the crystal. That structure has a formation energy of −0.111 eV per atom and 20.2 Å³ per atom, and is listed with 8 atoms in its primitive cell. On its own mesh of k-points, that structure's gap is zero in r²SCAN.", "No lower state came from starting with parallel or opposed spins."]}, "run_times": {"relaxation_and_ground_state": ["The learned potential PET-MAD, first guess at the structure, which DFT may not use (12 atoms): 19 s on 4 vCPUs (AMD EPYC).", "r²SCAN single point, 3 runs (12 atoms): from 7 s (40 k-points, spin-polarised) to 17 s (180 k-points, light settings) on 4 vCPUs, summing to 31 s.", "r²SCAN single point, 9 runs: from 8 s (12 atoms, 180 k-points, spin-polarised, light settings) to 30 s (24 atoms, 90 k-points, spin-polarised, light settings) on 16 vCPUs (Intel Xeon), summing to 2.5 min.", "r²SCAN relaxation (12 atoms, 160 k-points, 7 steps): 15 s on 16 vCPUs (Intel Xeon).", "r²SCAN relaxation (12 atoms, 54 k-points, 5 steps): 26 s on 4 vCPUs (Intel Xeon).", "r²SCAN single point with band energies (12 atoms, 192 k-points, bands at 188 k-points): 21 s on 16 vCPUs (Intel Xeon).", "r²SCAN single point with density of states (12 atoms, 96 k-points, 768-point k-mesh for the density of states): 10 s on 16 vCPUs (Intel Xeon).", "r²SCAN+SOC single point with density of states (12 atoms, 96 k-points, 768-point k-mesh for the density of states): 39 s on 16 vCPUs (Intel Xeon).", "Together these used 68 vCPU-minutes."]}}